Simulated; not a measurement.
{"formula": "NiPtBi4", "space_group": "P2/m", "property": "plasma frequency and Fermi velocity", "method": {"name": "r²SCAN+rVV10", "program": "The DFT code and BoltzTraP2 26.3.1", "known_error": "In our tests on 28 metals, its plasma frequencies missed the measured ones by 13% in the median and were mostly too high, most of all in the magnets Fe and FeSn, at 1.7 and 2.6 times the measured."}, "notes": ["BoltzTraP2 interpolated the bands from 927 irreducible k-points. The sums over the Fermi surface are at 300 K, without spin–orbit coupling. The plasma frequency is Drude's, unscreened. All electrons are taken to have one mean free path λ, which isn't calculated. Correlations that make electrons heavier are left out."], "structure": {"cell": {"a": 5.448, "b": 4.026, "c": 7.009, "beta": 90.28}, "sites": [["Ni", "1a", 0, 0, 0], ["Pt", "1f", 0, 0.5, 0.5], ["Bi", "2m", 0.2556, 0, 0.3183], ["Bi", "2n", 0.24, 0.5, 0.849]], "relaxed_in": "r²SCAN+rVV10", "starting_structure": "a calculated one from the Alexandria database"}, "values": {"plasma_frequency_eV": 5.75, "rms_fermi_velocity_1e5_m_per_s": 8.18, "resistivity_times_mean_free_path_1e-16_ohm_m2": 12.8, "lowest_plasma_frequency_eV": 4.81, "highest_plasma_frequency_eV": 6.56, "resistivity_times_mean_free_path_along_best_axis_1e-16_ohm_m2": 9.85, "resistivity_times_mean_free_path_along_worst_axis_1e-16_ohm_m2": 17.4}, "ground_state": {"method": "r²SCAN+rVV10", "program": "dft", "energy_above_hull_meV_per_atom": 47, "magnetic_order": "none"}, "notes_on_the_results": {"notes": ["The plasma frequency is 6.56 eV along b, 5.75 at 13° from [101] and 4.81 at 24° from a, with a root mean square of 5.75. On their own k-mesh, these sums have 0.49 states per eV and atom at the Fermi level.", "The resistivity times λ is 9.85 × 10⁻¹⁶ Ω m² along b, 13.3 at 12° from [101] and 17.4 at 25° from a, with a harmonic mean of 12.8."]}, "run_times": {"this_property": ["r²SCAN+rVV10 single point with band energies, 5 runs (6 atoms, 280 k-points): from 10 s (bands at 140 k-points) to 25 s (bands at 320 k-points) on 16 vCPUs, summing to 94 s.", "BoltzTraP2, band interpolation and Boltzmann transport, 3 runs (6 atoms): from 10 s (5 bands, 140 irreducible k-points) to 13 s (5 bands, 358 irreducible k-points) on 4 vCPUs (Intel Xeon), summing to 34 s.", "Together these used 27 vCPU-minutes."]}}